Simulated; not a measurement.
{"formula": "MnFeAl", "space_group": "I4mm", "property": "relaxed structure and formation energy", "method": {"name": "r²SCAN", "program": "dft", "known_error": "On magnetic metals in our tests, it missed measured formation enthalpies by 0.08 eV per atom and volumes by 2% on average. Its competing phases and elements may have used any of our builds. Put on one zero, their energies agreed within 0.13 meV per atom in nine of ten, but about one magnetic run in fifty ended in another state."}, "notes": ["A learned potential took the relaxation's first steps, and DFT finished it. No distortion of lower symmetry was looked for, except any that an order of spins or orbitals brings, so the crystal may be unstable against one.", "The hull is built from a list of measured and predicted phases of these elements, in the same method. Most of those were relaxed by a learned potential and then loosely by DFT, which in a few left the potential's cell as it was.", "In our tests the cohesive energies of 22 transition metals missed by 0.4 eV per atom on average, and a compound carries its elements' errors in proportion.", "The states at the Fermi level are averaged over about 0.1 eV.", "The formation energy is relative to antiferromagnetic δ-Mn (lower in r²SCAN than its usual form), ferromagnetic bcc Fe and fcc Al.", "r²SCAN puts the magnetic metals Cr, Fe and Co too low in energy beside many of their compounds, so one that has been made can seem unstable, most of all where that element is among its competing phases. In our tests, the formation energies of CoSb, Co₂P, Zr₂Co, HfCo₂, FeGe, FeSi and Cr₃Si lay about 0.1 to 0.2 eV per atom above measured ones, but those of Pt's alloys with Cr or Fe (CrPt₃, FePt, FePt₃ and Fe₃Pt) lay about as far below.", "r²SCAN can give a metal moments that are too large, or that the real one lacks, and can choose the wrong order.", "r²SCAN's large moments on Mn made several metals' volumes over 5% too large in our tests."], "caution": "Some of these results are doubtful; see the notes after them.", "values": {"formation_energy_eV_per_atom": -0.137, "energy_above_hull_meV_per_atom": 96, "cohesive_energy_eV_per_atom": 3.97, "band_gap_eV": 0.0, "states_at_fermi_level_per_eV_per_atom": 1.09, "unenhanced_sommerfeld_coefficient_mJ_per_K2_per_mol_of_atoms": 2.56, "density_g_per_cm3": 5.74, "volume_Å3_per_atom": 13.28, "magnetic_order": "ferromagnetic", "kind_of_order_is_decided_in_this_method": true, "net_moment_μB_per_formula_unit": 5.78, "dimensions_of_bonding": 3, "is_polar": true, "nearest_neighbours_Å": {"Fe–Al": 2.55, "Mn–Fe": 2.57}, "neighbours": {"Mn": "5 Fe (4 at 2.57 and 1 at 2.88 Å), 5 Al (4 at 2.65 and 1 at 2.74 Å) and 4 Mn at 3.05 Å", "Fe": "5 Al (4 at 2.55 and 1 at 2.92 Å) and 5 Mn (4 at 2.57 and 1 at 2.88 Å)", "Al": "5 Fe (4 at 2.55 and 1 at 2.92 Å) and 5 Mn (4 at 2.65 and 1 at 2.74 Å)"}, "shortest_distances_of_other_pairs_Å": {"Fe–Fe": 3.05, "Al–Al": 3.05}, "lowest_mixture_of_other_formulas": [{"formula": "Fe3Al", "space_group": "R-3m", "share_of_atoms": 0.444, "formation_energy_eV_per_atom": -0.188, "structure_is_from": "our own calculations"}, {"formula": "MnAl", "space_group": "P4/mmm", "share_of_atoms": 0.333, "formation_energy_eV_per_atom": -0.324, "structure_is_from": "the Materials Project"}, {"formula": "Mn3Al", "space_group": "I4/mmm", "share_of_atoms": 0.222, "formation_energy_eV_per_atom": -0.186, "structure_is_from": "our own calculations"}], "energy_above_that_mixture_meV_per_atom": 96, "lower_form_from_the_search_of_magnetic_orders": {"space_group": "Imm2", "cell": {"a": 2.787, "b": 3.425, "c": 8.335}, "sites": [["Mn", "2a", 0, 0, 0], ["Fe", "2a", 0, 0, 0.3362], ["Al", "2a", 0, 0, 0.6752]]}}, "structure": {"cell": {"a": 3.054, "c": 8.542}, "sites": [["Mn", "2a", 0, 0, 0], ["Fe", "2a", 0, 0, 0.337], ["Al", "2a", 0, 0, 0.6789]], "relaxed_in": "r²SCAN", "before_relaxation": {"source": "a calculated one from the Alexandria database", "space_group": "I4mm", "cell": {"a": 2.671, "c": 9.831}, "sites": [["Mn", "2a", 0, 0, 0], ["Fe", "2a", 0, 0, 0.3496], ["Al", "2a", 0, 0, 0.6778]]}}, "notes_on_the_results": {"notes": ["The crystal's relaxation moved far from the starting structure.", "The search of magnetic orders also led to another form, with space group Imm2 and 13.26 Å³ per atom, which is 29 meV per atom lower. That form is ferromagnetic, with moments of up to 3.37 μB within atomic spheres.", "Neighbours in that form: Mn has 5 Fe (4 at 2.60 and 1 at 2.80 Å), 5 Al (4 at 2.65 and 1 at 2.71 Å) and 2 Mn at 2.79 Å [cuboctahedron]. Fe has 5 Al (4 at 2.58 and 1 at 2.82 Å), 5 Mn (4 at 2.60 and 1 at 2.80 Å) and 2 Fe at 2.79 Å [cuboctahedron]. Al has 5 Fe (4 at 2.58 and 1 at 2.82 Å), 5 Mn (4 at 2.65 and 1 at 2.71 Å) and 2 Al at 2.79 Å [cuboctahedron].", "The other values and the later notes are of the crystal, and not of that form.", "Another structure of this formula, one from Alexandria in space group P4/nmm, lies 52 meV per atom below the crystal. That structure has a formation energy of −0.188 eV per atom and 13.4 Å³ per atom, and is listed with 6 atoms in its primitive cell. On its own mesh of k-points, that structure's gap is zero in r²SCAN."]}, "run_times": {"relaxation_and_ground_state": ["The learned potential PET-OMat, first guess at the structure, which DFT may not use (3 atoms): 8 s on 4 vCPUs (Intel Xeon).", "r²SCAN single point, 17 runs (spin-polarised): from 8 s (3 atoms, 243 k-points) to 20 s (6 atoms, 588 k-points, light settings) on 4 vCPUs (AMD EPYC), summing to 4.0 min.", "r²SCAN single point, 4 runs (spin-polarised): from 12 s (12 atoms, 432 k-points, light settings) to 46 s (12 atoms, 1,600 k-points) on 16 vCPUs, summing to 1.8 min.", "r²SCAN relaxation, 4 runs (3 atoms, spin-polarised): from 14 s (864 k-points, 5 steps) to 39 s (864 k-points, 13 steps) on 4 vCPUs (AMD EPYC), summing to 93 s.", "r²SCAN relaxation, 4 runs (spin-polarised): from 21 s (6 atoms, 480 k-points, 8 steps) to 25 s (3 atoms, 6,561 k-points, 6 steps) on 16 vCPUs (AMD EPYC), summing to 90 s.", "r²SCAN single point (6 atoms, 120 k-points, spin-polarised): 13 s on 4 vCPUs (AMD EPYC).", "r²SCAN single point (6 atoms, 1,280 k-points, spin-polarised): 19 s on 16 vCPUs (AMD EPYC).", "r²SCAN relaxation, 3 runs (6 atoms, spin-polarised): from 16 s (525 k-points, 5 steps) to 32 s (1,280 k-points, 5 steps) on 16 vCPUs (AMD EPYC), summing to 69 s.", "r²SCAN single point with band energies (3 atoms, 6,400 k-points, bands at 460 k-points, spin-polarised): 16 s on 16 vCPUs (AMD EPYC).", "Together these used 1.7 vCPU-hours."]}}